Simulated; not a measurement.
{"series": "Guests making the same hops into vacancies of amorphous Mo₂C, in which only the guest changes", "guest": "Na", "host": "amorphous Mo₂C", "what": "One Na atom on a site of Mo, hopping into a vacancy of that site's element beside it. A real glass needn't diffuse by vacancies, which can close up, above all when it's warm.", "method": "Plane-wave PAW DFT in our DFT code, in neutral cells at the host's own lattice, with a Gaussian smearing of 0.1 eV and no vibrational terms. r²SCAN relaxed the atoms to about 0.025 eV/Å, and ran climbing-image elastic bands to 0.06, at the one k-point (¼, ¼, ¼) and without the program's default test that a top has only one unstable direction. Its energies are single points with a search for lower electronic states, on a shifted 2×2×2 mesh, with a smooth cutoff centred on 510 eV, and are extrapolated to no smearing. PBEsol and RPBE have the same structures, scaled to the host's volume in that functional, with no relaxation or search of their own, so a very low barrier can come out negative. They start from r²SCAN's state, or for a foreign guest from V to Ni afresh, with a moment on it.", "search": "The learned potential PET-MAD-S 1.6 tried 24 random vacancies, each with up to three of its nearest like atoms. 24 stayed open at both ends of a hop with a barrier, and each took its easiest such hop. r²SCAN ran 12 of them for the host's own atom, and these are among those that it confirmed. So they aren't a fair sample of all its sites, and probably favour that atom over a guest. A guest starts from that atom's band. The potential also relaxed three bowed paths for it, and r²SCAN ran the lowest that went another way, if that was about as low. Other neighbours' hops, and the vacancy's way back round the guest, weren't tried.", "definitions": "The substitution energy is that of exchanging a host atom for the guest, with both elements as reservoirs. It and the binding count from any lower state to which the host relaxed once its atom was put back (host_settled_by_eV). A vacancy's formation energy is against its own element too. The binding is positive where the guest makes the vacancy cheaper to form. The barrier is the path's top over its start. The activation over the host's own atom is the guest's barrier, less that atom's on the same hop and less the binding. An element's reference is its crystal, relaxed in each functional: body-centred cubic Na; body-centred cubic Mo. A rate is (kT/h) exp(−barrier/kT), with that prefactor assumed, for a guest that is already at the start. It ignores the hop back, and so is no rate of diffusion. Neighbours lie within 0.45 Å of the sum of the two covalent radii. Charges and volumes are Bader's, and are null where the program warned of unstable basins at or beside the guest, and for Be, whose charges proved erratic. Moments are Hirshfeld's, and in a host that is otherwise no magnet a small one on the cell alone may be an artefact. atoms_near lists those within 3.6 Å of the guest, by their x, y and z from it in Å. band is at the one k-point, and gives each image's distance of the guest from its start in Å, and its energy in eV. Of the other bands, an unfinished one was usually stopped as too high, so its top is no saddle, and one to no well ends under 0.05 eV below its top. band's_warnings are the program's own codes. estimated_change_at_a_relaxed_volume_eV comes from the pressures and the bulk modulus, and isn't included in any value.", "lab_check": "This sort of host hasn't been checked. In metallic glasses, changes between guests in the main method's mean activation over the host's own atom missed those in measured activation energies of diffusion by 105% of their size.", "known_errors": "Sites differ, and one guest's barriers in one host scatter by a median 60% of their mean. A missed path leaves a barrier too high. Twice as many bowed paths from another seed moved 48 barriers by a mean of 0.000 eV (0.0% of their mean size). Going from the one k-point to the mesh moved 1309 barriers of voids and vacancies by a mean of 0.05 eV (5% of their mean size), and a 3×3×3 mesh then moved 16 voids' barriers by a mean of 0.02 eV (1% of their mean size). VASP's r²SCAN, on the same structures, differed from 23 barriers by a mean of 0.005 eV (0.5% of their mean size). The test of a top's order left 13 voids' barriers unchanged, 12 of them in metallic glasses. Three more, in trial cells of nitrides, gave no comparison, as the repeat found a lower start. No larger cell was tried.", "the_host": {"cells": "3 periodic cells with no surface, chosen from four or five for a low energy and no strong Bragg peak, though so small a cell can be partly ordered or demixed. Learned potentials quenched them from the melt (NEP89, under 1 GPa, at about 40 and 200 K/ps). The learned PET-MAD-S 1.6 annealed each briefly and kept whichever of 470 or more local disturbances, swaps of unlike atoms among them, lowered it, and r²SCAN relaxed it to about zero stress. Such a glass can still settle further, and a deposited film can be more porous, less pure or crystalline.", "atoms_in_a_cell": {"C": 36, "Mo": 72}, "in_r²SCAN_without_spin": {"density_g_cm3": 9.02, "one_cell's_rough_bulk_modulus_GPa": 280, "states_at_the_Fermi_level_per_eV_and_atom": 0.53, "mean_Bader_charges_e": {"C": -1.48, "Mo": 0.74}}}, "over_the_hops": {"on_Mo_sites": {"substitution_energy_eV": {"count": 4, "mean": {"r²SCAN": 2.34, "PBEsol": 2.67, "RPBE": 2.56}, "r²SCAN's_range": [1.6, 2.71], "r²SCAN's_standard_error": 0.25, "methods'_agreement_beyond_0.05_eV": {"on_each_member's_sign": {"agree": 4, "disagree": 0}, "on_each_pair's_order": {"agree": 6, "disagree": 0}}}, "binding_to_the_vacancy_eV": {"count": 1, "mean": {"r²SCAN": 0.34, "PBEsol": 0.35, "RPBE": 0.42}, "methods'_agreement_beyond_0.05_eV": {"on_each_member's_sign": {"agree": 1, "disagree": 0}}}, "barrier_eV": {"count": 1, "mean": {"r²SCAN": 0.16, "PBEsol": 0.15, "RPBE": 0.14}, "methods'_agreement_beyond_0.05_eV": {"on_each_member's_sign": {"agree": 1, "disagree": 0}}}, "activation_over_the_host's_own_atom_eV": {"count": 1, "mean": {"r²SCAN": -0.93, "PBEsol": -0.9, "RPBE": -0.9}, "methods'_agreement_beyond_0.05_eV": {"on_each_member's_sign": {"agree": 1, "disagree": 0}}}}}, "hops": [{"hop": 1, "cell": 1, "between_sites_of": "Mo", "no_barrier": "From both sites the guest relaxed to within 1 Å of one place, so it makes no hop between them.", "no_binding": "The guest's places with and without the vacancy are 2.0 Å apart, so the difference between two sites would count as binding.", "doubts": ["At the start, the guest lies over 1 Å from its place in the hop of the host's own atom."], "substitution_energy_eV": {"r²SCAN": 2.63, "PBEsol": 2.83, "RPBE": 2.78}, "barrier_of_the_host's_own_atom_eV": {"r²SCAN": 0.32, "PBEsol": 0.25, "RPBE": 0.34}, "vacancy's_formation_energy_with_no_guest_eV": {"r²SCAN": 1.56, "PBEsol": 1.97, "RPBE": 1.5}, "in_r²SCAN": {"with_no_vacancy": {"distance_from_the_site_Å": 0.2, "neighbours": {"C": {"count": 2, "shortest_Å": 2.41, "mean_Å": 2.48}, "Mo": {"count": 10, "shortest_Å": 2.64, "mean_Å": 2.87}}, "charge_e": 0.71, "volume_Å³": 6.5, "moment_μB": 0.0}, "at_the_start": {"neighbours": {"C": {"count": 3, "shortest_Å": 2.35, "mean_Å": 2.47}, "Mo": {"count": 13, "shortest_Å": 2.72, "mean_Å": 3.24}}, "charge_e": 0.8, "volume_Å³": 7.5, "moment_μB": 0.0, "atoms_near": "C 2.05 -0.19 1.14; C -0.40 1.71 -1.61; C -1.86 1.54 1.16; Mo -1.48 -1.96 1.16; C -1.15 -2.48 -0.95; Mo 1.15 0.66 -2.67; Mo 0.84 2.93 -0.56; Mo -1.89 0.71 -2.51; Mo -0.43 -1.65 -2.75; Mo 3.03 0.99 -0.66; C -0.21 -1.61 2.84; Mo 1.10 0.06 3.09; Mo -1.73 0.27 2.83; Mo 2.24 1.91 1.63; Mo 1.63 -2.34 1.78; Mo -1.97 2.74 -0.48; Mo -3.38 0.24 0.59; Mo -0.45 2.69 2.10"}}}, {"hop": 2, "cell": 1, "between_sites_of": "Mo", "no_barrier": "From both sites the guest relaxed to within 1 Å of one place, so it makes no hop between them.", "no_binding": "The guest's places with and without the vacancy are 2.3 Å apart, so the difference between two sites would count as binding.", "doubts": ["At the start, the guest lies over 1 Å from its place in the hop of the host's own atom."], "substitution_energy_eV": {"r²SCAN": 2.71, "PBEsol": 3.16, "RPBE": 2.95}, "barrier_of_the_host's_own_atom_eV": {"r²SCAN": 1.57, "PBEsol": 1.57, "RPBE": 1.57}, "vacancy's_formation_energy_with_no_guest_eV": {"r²SCAN": 2.3, "PBEsol": 2.8, "RPBE": 2.22}, "in_r²SCAN": {"with_no_vacancy": {"distance_from_the_site_Å": 0.1, "neighbours": {"C": {"count": 4, "shortest_Å": 2.28, "mean_Å": 2.39}, "Mo": {"count": 12, "shortest_Å": 2.76, "mean_Å": 3.01}}, "charge_e": 0.77, "volume_Å³": 6.3, "moment_μB": 0.0}, "at_the_start": {"neighbours": {"C": {"count": 4, "shortest_Å": 2.38, "mean_Å": 2.46}, "Mo": {"count": 12, "shortest_Å": 2.95, "mean_Å": 3.19}}, "charge_e": 0.8, "volume_Å³": 7.3, "moment_μB": 0.0, "atoms_near": "C -1.98 -0.01 1.33; C 2.09 1.00 0.68; C -0.82 -2.30 -0.59; C -0.80 0.62 -2.30; Mo 1.03 1.38 2.39; Mo -2.65 -1.40 0.00; Mo -1.02 -1.45 -2.45; Mo 1.34 -2.66 -0.68; Mo 2.59 -0.88 1.47; Mo -2.58 1.11 -1.38; Mo 1.54 2.85 -0.09; Mo 2.97 0.64 -1.19; Mo -1.24 2.92 0.97; Mo 1.05 0.02 -3.17; Mo -0.40 2.65 -2.05; C 3.10 -1.52 -0.45; Mo -1.46 0.67 3.13; C 1.79 2.11 -2.27"}}}, {"hop": 3, "cell": 2, "between_sites_of": "Mo", "no_barrier": "From both sites the guest relaxed to within 1 Å of one place, so it makes no hop between them.", "no_binding": "The guest's places with and without the vacancy are 2.2 Å apart, so the difference between two sites would count as binding.", "doubts": ["At the start, the guest lies over 1 Å from its place in the hop of the host's own atom."], "substitution_energy_eV": {"r²SCAN": 1.6, "PBEsol": 1.98, "RPBE": 1.86}, "barrier_of_the_host's_own_atom_eV": {"r²SCAN": 0.85, "PBEsol": 0.68, "RPBE": 0.78}, "vacancy's_formation_energy_with_no_guest_eV": {"r²SCAN": 2.46, "PBEsol": 2.88, "RPBE": 2.36}, "in_r²SCAN": {"with_no_vacancy": {"distance_from_the_site_Å": 0.2, "neighbours": {"C": {"count": 3, "shortest_Å": 2.31, "mean_Å": 2.57}, "Mo": {"count": 11, "shortest_Å": 2.66, "mean_Å": 2.97}}, "charge_e": 0.75, "volume_Å³": 6.7, "moment_μB": 0.0}, "at_the_start": {"neighbours": {"C": {"count": 3, "shortest_Å": 2.41, "mean_Å": 2.44}, "Mo": {"count": 12, "shortest_Å": 2.77, "mean_Å": 3.17}}, "charge_e": 0.78, "volume_Å³": 7.4, "moment_μB": 0.0, "atoms_near": "C 0.30 -2.16 -1.03; C -2.29 0.75 0.10; C -0.98 0.29 -2.29; Mo -1.33 2.12 -1.18; Mo 0.88 -2.52 0.99; Mo 2.73 -0.31 0.98; Mo -1.68 1.50 1.90; Mo 2.15 -1.38 -1.68; C 0.78 2.58 -1.65; Mo 2.62 1.50 -1.01; Mo -0.45 -0.50 3.15; Mo -3.07 -1.11 0.81; Mo 0.72 1.13 -3.09; Mo -1.59 -2.89 -0.70; Mo -0.23 -1.55 -3.05; Mo -3.06 0.01 -1.77; C 2.78 1.83 1.29"}}}, {"hop": 4, "cell": 3, "between_sites_of": "Mo", "barrier_eV": {"r²SCAN": 0.16, "PBEsol": 0.15, "RPBE": 0.14}, "end_over_start_eV": {"r²SCAN": -0.4, "PBEsol": -0.45, "RPBE": -0.38}, "substitution_energy_eV": {"r²SCAN": 2.41, "PBEsol": 2.73, "RPBE": 2.65}, "binding_to_the_vacancy_eV": {"r²SCAN": 0.34, "PBEsol": 0.35, "RPBE": 0.42}, "activation_over_the_host's_own_atom_eV": {"r²SCAN": -0.93, "PBEsol": -0.9, "RPBE": -0.9}, "barrier_of_the_host's_own_atom_eV": {"r²SCAN": 0.75, "PBEsol": 0.71, "RPBE": 0.61}, "vacancy's_formation_energy_with_no_guest_eV": {"r²SCAN": 1.33, "PBEsol": 1.71, "RPBE": 1.27}, "log10_of_the_hop's_rate_per_s": {"100 °C": {"r²SCAN": 10.7, "PBEsol": 10.8, "RPBE": 11.1, "spread": 0.4}, "400 °C": {"r²SCAN": 11.9, "PBEsol": 12.0, "RPBE": 12.1, "spread": 0.2}}, "in_r²SCAN": {"with_no_vacancy": {"distance_from_the_site_Å": 0.2, "neighbours": {"C": {"count": 3, "shortest_Å": 2.37, "mean_Å": 2.46}, "Mo": {"count": 11, "shortest_Å": 2.59, "mean_Å": 2.92}}, "charge_e": 0.73, "volume_Å³": 6.3, "moment_μB": 0.0}, "at_the_start": {"neighbours": {"C": {"count": 3, "shortest_Å": 2.29, "mean_Å": 2.43}, "Mo": {"count": 11, "shortest_Å": 2.62, "mean_Å": 3.1}}, "charge_e": 0.76, "volume_Å³": 6.9, "moment_μB": 0.0, "atoms_near": "C -1.22 0.31 1.91; C 1.02 2.04 -0.31; Mo 1.12 -2.37 0.09; Mo 2.58 0.43 -0.66; C 1.80 -1.17 -1.63; Mo -2.73 0.23 0.45; Mo -0.75 2.11 -1.73; Mo -1.25 -1.73 2.03; Mo -1.68 -0.29 -2.65; Mo -1.89 -2.49 -0.87; Mo -1.18 2.39 1.92; Mo 1.25 0.27 -3.18; Mo 0.34 -2.34 -2.51; C -2.97 -1.82 0.87"}, "at_the_top": {"neighbours": {"C": {"count": 2, "shortest_Å": 2.15, "mean_Å": 2.21}, "Mo": {"count": 10, "shortest_Å": 2.63, "mean_Å": 3.1}}, "charge_e": 0.76, "volume_Å³": 7.2, "moment_μB": 0.0, "atoms_near": "C -1.73 0.16 1.26; C 0.67 1.90 -1.07; Mo 2.18 0.26 -1.44; Mo 0.61 -2.53 -0.71; Mo -1.70 -1.91 1.33; Mo -1.65 2.25 1.22; C 1.41 -1.35 -2.38; Mo -3.08 0.07 -0.30; Mo 1.94 2.41 0.53; Mo -1.11 1.90 -2.38; Mo -0.78 0.39 3.22; C 0.01 -3.13 1.24; Mo 3.01 -1.35 0.75; C 3.34 0.73 0.37; Mo 0.86 -1.99 2.76"}, "moving_most_across_the_top": "the guest", "at_the_end": {"neighbours": {"C": {"count": 4, "shortest_Å": 2.31, "mean_Å": 2.54}, "Mo": {"count": 10, "shortest_Å": 2.72, "mean_Å": 2.98}}, "charge_e": 0.76, "volume_Å³": 6.8, "moment_μB": 0.0}, "jump_Å": 2.16, "neighbours_left_behind": 7, "other_atoms_that_moved_over_1_Å": [], "band": [[0.0, 0.0], [0.4, 0.06], [0.8, 0.14], [1.1, 0.11], [1.6, -0.1], [1.9, -0.29], [2.2, -0.36]], "moved_with_spin": false, "rise_in_the_cell's_pressure_from_start_to_top_GPa": 0.16, "estimated_change_at_a_relaxed_volume_eV": {"barrier": 0.0}}}], "run_times": ["r²SCAN relaxations and elastic bands in our DFT code, for a hop into a vacancy, 4 runs (107 atoms): 26 to 34 s each on one H200.", "searches for lower electronic states, and single points in r²SCAN, PBEsol and RPBE, in our DFT code, 5 runs (107 to 108 atoms): 27 to 96 s each on one H200.", "a search for paths on the learned potential PET-MAD-S 1.6, 4 runs (107 atoms): 52 to 495 s each on 4 vCPUs (AMD EPYC).", "r²SCAN relaxations and elastic bands in our DFT code, for a hop into a vacancy, 4 runs (107 atoms): 16 to 28 s each on one H100.", "searches for lower electronic states, and single points in r²SCAN, PBEsol and RPBE, in our DFT code, 10 runs (107 to 108 atoms): 27 to 75 s each on one H100.", "r²SCAN relaxations in our DFT code, of a guest on the host's site, 4 runs (108 atoms): 177 to 399 s each on 8 vCPUs (AMD EPYC 9755, Intel Xeon).", "r²SCAN relaxation of an element's crystal in our DFT code, 2 runs (1 atoms): 8 to 9 s each on 8 vCPUs (AMD EPYC).", "PBEsol relaxation of an element's crystal in our DFT code, 2 runs (1 atoms): 6 to 7 s each on 8 vCPUs (AMD EPYC).", "RPBE relaxation of an element's crystal in our DFT code, 2 runs (1 atoms): 6 to 7 s each on 8 vCPUs (AMD EPYC)."]}